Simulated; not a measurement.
{"film": "amorphous Ga–Zn oxide (Ga:Zn = 2:1)", "defect": "an oxygen vacancy", "method": "Plane-wave PAW DFT in VASP 6.6.1, with the potentials In_d, Ga_d_GW, Zn, O and H, at 450 eV, in a periodic amorphous cell of about 72 metal atoms, made self-consistent at the one k-point (¼, ¼, ¼). Each run begins with a rough one in PBEsol, which in a charged cell gives a BRMIX warning, as it starts from neutral atoms. Every run is a single point at a structure that r²SCAN relaxed in our DFT code, in a cell that a learned potential had quenched. A defect's structure is a minimum from a search about one site. It needn't be the lowest there, nor its charge the stable one. The cell has one defect for about 100 O, and a uniform background cancels any charge. Its O are matched to the perfect film's by the least movement, which also names any vacant site, and a distance from the defect is from the nearest of that site and its H. The O K edge is the absorption of X-rays by one O's 1s electron, in the dipole approximation, as the mean of three polarisations. The cell is made self-consistent, without spin, with a whole 1s electron or half of one taken from that O and from the cell, in the meta-GGA r²SCAN or LAK. With that density held, the empty levels are found at four special k-points. A line's energy is its level, plus the cost in total energy of the whole hole in the same functional, plus one constant for each method, which puts crystalline ZnO's highest peak at 537.6 eV, the median of seven published spectra, which span 1.1 eV. Lines are Gaussians, 1 eV wide at half height, and there are no vibrations or excitations of a second electron. Everything is for 528 to 548 eV. The edge is where the cross-section first reaches 0.25 Mb, the mean energy is weighted by it, and a peak is a maximum that stands out by 3% of the highest. An initial-state shift is the depth of r²SCAN's 1s level with no hole, less the mean in the perfect cell. For that, the levels of the half of the atoms that lie furthest from the defect are aligned with the perfect cell's. The O is the hydroxyl's, or at a vacancy the one within 4 Å whose level the vacancy changes most, up or down. It's compared with the O at the same site of the perfect film. A film's spectrum would be the mean over all its O. The initial-state shifts aren't corrected for the charged defect's periodic images or background. In, Ga and Zn count as bonded to O within 2.65, 2.35 and 2.5 Å, and to H within 2.45, 2.2 and 2.25, and H to O within 1.3.", "film's_making": "The film is modelled by 8 cubic, periodic and stoichiometric cells of 168 atoms, with no surface and no hydrogen of their own. A learned potential cooled each from a melt, at 10 K/ps from 1,900 to 700 K, at no pressure. r²SCAN relaxed the cells to zero pressure, though a cube keeps a shear stress of about 1 GPa, and aged them: it put a vacancy (neutral, and +2) or a proton at each O, or a hydride beside each metal atom, relaxed, undid that and relaxed again, and kept any form that was over 0.04 eV lower with no O–O or metal–metal bond. A wider search can still find lower ones. A sputtered or ALD film isn't made so, and its structure may differ.", "known_errors": "At three sites in r²SCAN with a whole hole, a 3×3×3 mesh in place of the four k-points changed the cross-section by 1% on average, and moved the edge and peaks by at most 0.1 eV, though a faint peak can come or go. No larger cell was tried, and no second code has repeated a spectrum.", "lab_check": "Six measured peaks of crystalline β-Ga₂O₃, In₂O₃ and Mg(OH)₂ were compared with our nearest ones. On the scale that we had fixed beforehand, from the highest peaks of ZnO and MgO, r²SCAN's with a whole hole were 1.0 eV off on average, or 30% of the peaks' spacing, which misses our bar of 15%. That matched different peaks of MgO, so after seeing the spectra we set the scale here on ZnO alone. On it the miss is 0.5 eV (15%) with a whole hole in either functional, which is no fresh test. Half a hole does as well on the oxides, but gives no separate first peak in the hydroxide. The heights weren't checked, and we found no measured spectrum of a film like these or of a defect.", "series": "O K edges: oxygen vacancies in amorphous Ga–Zn oxide (Ga:Zn = 2:1)", "cell": {"name": "cell 7, site 112", "atoms_with_no_defect": "Ga48 Zn24 O96", "side_Å": 12.9, "film's_density_g/cm³": 5.08}, "charge": "+2", "metals_about_the_vacant_site_in_the_perfect_film": "Ga3", "atoms_within_4_Å_of_the_defect_or_described_below,_by_their_numbers_in_this_cell,_xyz_in_Å": "the vacant site: 0.00 0.00 0.00; O 87: -1.58 0.87 -0.98; Ga 41: -1.11 -0.79 -1.56; Ga 36: -1.14 1.58 0.71; O 122: 0.64 -0.71 -2.13; O 83: 0.52 2.03 1.48; Ga 42: 2.22 -0.52 -1.22; O 82: -1.71 0.36 2.02; O 91: -1.93 -1.85 -0.29; Ga 34: -1.88 -1.43 1.56; O 98: -0.26 -2.25 1.80; Zn 56: 1.60 -1.63 1.83; O 119: 2.74 1.05 -0.45; O 154: 2.25 -1.95 -0.07; Ga 9: 2.28 1.53 1.25; O 90: 2.40 0.04 2.29; O 161: -1.47 3.35 0.40; O 107: -1.92 -1.27 -3.18", "about_this_form": ["A wider search in r²SCAN has since found a lower form at this site and charge."], "O": "atom 87", "is": "the most changed O within 4 Å", "neighbours_(and_how_many_O_each_metal_has)": "Ga at 1.83 Å (4 O), Ga at 1.88 Å (4 O), Zn at 2.06 Å (4 O)", "from_the_defect_Å": 2.06, "in_the_perfect_film": "Ga at 1.84 Å (5 O), Ga at 1.88 Å (4 O), Zn at 1.96 Å (4 O)", "moved_from_there_Å": 0.9, "initial-state_shift_in_r²SCAN_eV": 0.42, "of_which_the_change_from_the_perfect_film_eV": 0.76, "absorption_in_the_perfect_film": {"cross-section_in_Mb_at_every_0.5_eV_from_528_eV": {"r²SCAN, whole hole": "0.00 0.00 0.00 0.00 0.00 0.00 0.01 0.03 0.08 0.18 0.37 0.63 0.88 1.02 1.02 0.94 0.91 0.90 0.89 0.91 0.96 0.95 0.77 0.61 0.56 0.57 0.59 0.55 0.48 0.44 0.42 0.37 0.34 0.35 0.33 0.30 0.34 0.36 0.32 0.29 0.30", "r²SCAN, half a hole": "0.00 0.00 0.00 0.00 0.00 0.01 0.02 0.05 0.11 0.19 0.31 0.48 0.67 0.81 0.87 0.93 0.98 1.00 1.02 1.07 1.13 1.12 1.01 0.84 0.76 0.76 0.76 0.71 0.67 0.65 0.58 0.49 0.46 0.43 0.37 0.41 0.45 0.41 0.35 0.34 0.35", "LAK, whole hole": "0.00 0.00 0.00 0.00 0.00 0.00 0.01 0.04 0.09 0.20 0.39 0.64 0.88 1.03 0.98 0.91 0.90 0.85 0.81 0.87 0.94 0.88 0.71 0.60 0.55 0.56 0.56 0.51 0.45 0.43 0.42 0.38 0.35 0.35 0.31 0.30 0.35 0.36 0.30 0.28 0.30"}, "peaks_in_eV_(and_Mb)": {"r²SCAN, whole hole": "534.7 (1.04), 538.2 (0.97), 540.9 (0.59), 546.4 (0.36)", "r²SCAN, half a hole": "538.2 (1.14), 546.0 (0.45)", "LAK, whole hole": "534.6 (1.03), 538.1 (0.94), 546.3 (0.37)"}, "edge_eV": {"r²SCAN, whole hole": 532.71, "r²SCAN, half a hole": 532.77, "LAK, whole hole": 532.65}, "mean_energy_eV": {"r²SCAN, whole hole": 538.79, "r²SCAN, half a hole": 539.28, "LAK, whole hole": 538.77}}, "absorption_with_the_defect": {"cross-section_in_Mb_at_every_0.5_eV_from_528_eV": {"r²SCAN, whole hole": "0.00 0.00 0.00 0.00 0.00 0.00 0.01 0.06 0.14 0.26 0.58 0.94 1.13 1.08 0.90 0.82 0.82 0.84 0.92 0.99 0.91 0.73 0.60 0.56 0.55 0.53 0.48 0.45 0.42 0.39 0.36 0.32 0.30 0.29 0.30 0.31 0.28 0.26 0.29 0.38 0.43", "r²SCAN, half a hole": "0.00 0.00 0.00 0.00 0.00 0.00 0.02 0.06 0.15 0.27 0.43 0.64 0.86 0.94 0.96 0.97 0.97 0.98 1.05 1.13 1.12 1.00 0.86 0.81 0.77 0.71 0.65 0.60 0.57 0.53 0.47 0.41 0.37 0.37 0.38 0.34 0.29 0.31 0.37 0.45 0.44", "LAK, whole hole": "0.00 0.00 0.00 0.00 0.00 0.00 0.02 0.09 0.15 0.31 0.66 0.98 1.11 1.04 0.86 0.82 0.83 0.85 0.88 0.90 0.83 0.69 0.58 0.54 0.53 0.49 0.44 0.42 0.41 0.39 0.36 0.32 0.30 0.29 0.31 0.30 0.25 0.24 0.29 0.38 0.41"}, "peaks_in_eV_(and_Mb)": {"r²SCAN, whole hole": "534.1 (1.15), 537.5 (0.99)", "r²SCAN, half a hole": "537.7 (1.14)", "LAK, whole hole": "534.1 (1.11), 537.4 (0.90)"}, "edge_eV": {"r²SCAN, whole hole": 532.46, "r²SCAN, half a hole": 532.44, "LAK, whole hole": 532.38}, "mean_energy_eV": {"r²SCAN, whole hole": 538.44, "r²SCAN, half a hole": 538.91, "LAK, whole hole": 538.36}}, "change_from_the_perfect_film_eV": {"edge": {"r²SCAN, whole hole": -0.25, "r²SCAN, half a hole": -0.33, "LAK, whole hole": -0.28}, "mean energy": {"r²SCAN, whole hole": -0.36, "r²SCAN, half a hole": -0.37, "LAK, whole hole": -0.41}}, "run_times": ["r²SCAN ground state, with core levels and field gradients, in VASP, 2 runs (167 to 168 atoms): 568 to 620 s each on 16 vCPUs (AMD EPYC).", "r²SCAN single point with a core hole, and its absorption at that density, in VASP, 2 runs (167 to 168 atoms): 1,499 to 1,587 s each on 16 vCPUs (AMD EPYC).", "r²SCAN single point with half a core hole, and its absorption at that density, in VASP, 2 runs (167 to 168 atoms): 1,698 to 1,833 s each on 16 vCPUs (AMD EPYC, Intel Xeon).", "LAK single point with a core hole, and its absorption at that density, in VASP, 2 runs (167 to 168 atoms): 1,674 to 1,757 s each on 16 vCPUs (AMD EPYC, Intel Xeon).", "LAK ground state, with core levels and field gradients, in VASP, 2 runs (167 to 168 atoms): 659 to 858 s each on 16 vCPUs (AMD EPYC, Intel Xeon)."]}